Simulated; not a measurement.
{"formula": "BaSr3Zr4O12", "space_group": "Pm", "property": "effective masses", "method": {"name": "r²SCAN without spin–orbit coupling or phonons, as the bare bands' conductivity masses, averaged over each edge's carriers at 300 K", "program": "The DFT code and BoltzTraP2 26.3.1", "known_error": "We have no test on bands as narrow as its holes', whose masses depend strongly on the functional, and whose real carriers often hop as small polarons, while in our tests the electrons' masses of 12 semiconductors were 8% off HSE06's."}, "notes": ["A carrier's mass is the harmonic mean over directions.", "The distance to the next band is the least at one k-point, among the states within 0.1 eV of the edge.", "The calculated cell is nearly 2 copies of a smaller one. That folds the bands, so the next band can be the same one, brought from another wavevector.", "The remaining notes are on the crystal's structure and ground state.", "The gap in r²SCAN is typically 20 to 30% too narrow, by our tests."], "structure": {"cell": {"a": 5.845, "b": 8.259, "c": 5.862, "beta": 90.18}, "sites": [["Ba", "1a", 0.0002, 0, 0.0014], ["Sr", "1a", 0.4896, 0, 0.4873], ["Sr", "1b", 0.4981, 0.5, 0.5337], ["Sr", "1b", 0.9905, 0.5, 0.0411], ["Zr", "2c", 0.4952, 0.2531, 0.0117], ["Zr", "2c", 0.9963, 0.2524, 0.5154], ["O", "1a", 0.5437, 0, 0.0366], ["O", "1a", 0.9279, 0, 0.5099], ["O", "1b", 0.064, 0.5, 0.5087], ["O", "1b", 0.4231, 0.5, 0.9853], ["O", "2c", 0.2226, 0.2294, 0.2386], ["O", "2c", 0.2803, 0.2126, 0.7285], ["O", "2c", 0.7212, 0.2909, 0.2878], ["O", "2c", 0.7764, 0.2862, 0.7926]], "relaxed_in": "r²SCAN", "starting_structure": "a calculated one from the Materials Project"}, "values": {"electron_mass_mₑ": 0.72, "electron_masses_by_direction_mₑ": {"along [10−1]": 0.53, "along b": 0.56, "along [101]": 2.2}, "electron_density_of_states_mass_mₑ": 0.92, "effective_density_of_conduction_states_at_300_K_per_cm3": 2.2e+19, "distance_to_the_next_conduction_band_eV": 0.02, "hole_mass_mₑ": 3.8, "hole_masses_by_direction_mₑ": {"at 6° from [10−1]": 2.8, "along b": 3.3, "at 6° from [101]": 8.4}, "hole_density_of_states_mass_mₑ": 7.6, "effective_density_of_valence_states_at_300_K_per_cm3": 5.2e+20, "distance_to_the_next_valence_band_eV": 0.0}, "ground_state": {"method": "r²SCAN", "program": "dft", "energy_above_hull_meV_per_atom": 9, "magnetic_order": "none"}, "run_times": {"this_property": ["r²SCAN single point with band energies, 5 runs (20 atoms, 36 k-points): from 19 s (bands at 65 k-points) to 46 s (bands at 320 k-points) on 16 vCPUs (AMD EPYC), summing to 3.0 min.", "r²SCAN single point with band energies (20 atoms, 36 k-points, bands at 1 k-point): 25 s on 4 vCPUs (AMD EPYC).", "BoltzTraP2, band interpolation and Boltzmann transport (20 atoms, 14 bands, 581 irreducible k-points): 7 s on 4 vCPUs (Intel Xeon).", "Together these used 49 vCPU-minutes."]}}